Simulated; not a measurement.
{"material": "amorphous Ba₀.₇Si₀.₃O₁.₃ on 4H-SiC", "family": "amorphous insulators on GaN and silicon carbide", "design": {"channel": "4H-SiC", "host": "Ba", "guest": "Si", "share": 0.3, "nitrogen": 0}, "what": "one periodic stack of amorphous Ba₀.₇Si₀.₃O₁.₃ and 4H-SiC(0001), with two interfaces", "formula": "Ba28C120H24O64Si132", "method": "Quenched from the melt with the learned potential PET-MAD, and partly relaxed in r²SCAN with the channel's inner planes held. The barriers use this stack's line-up, HSE06 edges for the channel, and dielectric-dependent PBE0 edges for the vibrating glass. The channel is two mirrored halves, whose backs are capped with hydrogen and face each other across a gap.", "check_against_measurements": {"summary": "Barriers for holes were compared with 18 photoemission values from three groups, mostly of simple oxides on GaN. A change of insulator within one group's values was 0.63 eV off, against 1.03 eV for predicting no change, but among the metal oxides alone it was hardly better than predicting no change. Barriers for electrons failed the same check (1.6 eV off, no better than no change), and oxynitrides, the interface's own dipole and the other properties are unchecked.", "properties": {"barrier for holes": {"bar": "missed, with an error in a change of 0.63 eV, where 0.5 was allowed and predicting no change gives 1.03", "least_change_taken_as_resolved": "0.65 eV"}}, "failed": {"barrier for electrons": "an error in a change of 1.63 eV, against a bar of 0.50 and 1.60 for predicting no change"}}, "known_limit": "Against 12 measured cases on GaN and SiC, ten of this method's conduction edges were within about 0.8 eV, as often high as low. MgO's was about 3 eV too low, and that of an oxide of Al and Ti 1.5 eV too high. So a change in the barrier for electrons between insulators was no better than predicting none.", "caveats": ["By our own rule, a cell is partly crystallised if its cations' strongest Bragg peak is over half a perfect crystal's. Glassy ones have 0.15 to 0.4 of it, and some lie between.", "The hybrid's gaps of these glasses can miss those of real films by about 2 eV either way. Silica's is 9.9 eV against a measured 8.9 (Afanas'ev and Stesmans, 2000), and MgO's barriers on GaN are 2.3 eV for holes and 0.1 for electrons, against a measured 1.2 and 2.8 (Supardan and colleagues, 2019)."], "quench_ps": 13.8, "partly_crystallised": false, "strongest_bragg_peak_of_the_cations": 0.229, "barriers_ev": {"electrons": 1.566, "holes": 0.779}, "r2scan_gap_at_one_k_point_ev": 1.314, "largest_force_left_ev_angstrom": 0.067, "structure_from_learned_potential": {"lattice_angstrom": [[9.228, 5.328, 0.0], [-9.228, 5.328, 0.0], [0.0, 0.0, 49.233]], "sites_fractional": [["Si", 0.9986, 0.5004, 0.5595], ["Si", 0.1642, 0.8335, 0.5479], ["Si", 0.0034, 0.0019, 0.5599], ["Si", 0.1637, 0.3353, 0.5587], ["Si", 0.336, 0.6671, 0.5556], ["Si", 0.3324, 0.1668, 0.5591], ["Si", 0.498, 0.5046, 0.5561], ["Si", 0.665, 0.8325, 0.5564], ["Si", 0.497, 0.9969, 0.5572], ["Si", 0.6664, 0.3325, 0.5483], ["Si", 0.829, 0.6655, 0.5584], ["Si", 0.8345, 0.1721, 0.5591], ["C", 0.1668, 0.6658, 0.5445], ["C", 0.3326, 0.0018, 0.5437], ["C", 0.1674, 0.168, 0.5453], ["C", 0.3314, 0.4995, 0.5434], ["C", 0.5002, 0.8341, 0.5431], ["C", 0.4985, 0.3352, 0.5449], ["C", 0.6662, 0.6671, 0.5435], ["C", 0.8343, 0.0017, 0.5461], ["C", 0.664, 0.1638, 0.5438], ["C", 0.8337, 0.5014, 0.5442], ["C", 0.9958, 0.8318, 0.5443], ["C", 0.9987, 0.3362, 0.5446], ["Si", 0.1668, 0.6651, 0.505], ["Si", 0.3335, 0.001, 0.5049], ["Si", 0.1662, 0.1669, 0.5066], ["Si", 0.3329, 0.4998, 0.5054], ["Si", 0.5004, 0.8333, 0.5053], ["Si", 0.4985, 0.3339, 0.5051], ["Si", 0.6664, 0.667, 0.5055], ["Si", 0.8343, 0.0011, 0.5067], ["Si", 0.6669, 0.1654, 0.505], ["Si", 0.8342, 0.5006, 0.5051], ["Si", 0.9982, 0.8337, 0.5052], ["Si", 0.9998, 0.3335, 0.5064], ["C", 0.1667, 0.5, 0.4928], ["C", 0.3333, 0.8333, 0.4928], ["C", 0.1667, 1.0, 0.4928], ["C", 0.3333, 0.3333, 0.4928], ["C", 0.5, 0.6667, 0.4928], ["C", 0.5, 0.1667, 0.4928], ["C", 0.6667, 0.5, 0.4928], ["C", 0.8333, 0.8333, 0.4928], ["C", 0.6667, 1.0, 0.4928], ["C", 0.8333, 0.3333, 0.4928], ["C", 0.0, 0.6667, 0.4928], ["C", 0.0, 0.1667, 0.4928], ["Si", 0.1667, 0.5, 0.4543], ["Si", 0.3333, 0.8333, 0.4543], ["Si", 0.1667, 1.0, 0.4543], ["Si", 0.3333, 0.3333, 0.4543], ["Si", 0.5, 0.6667, 0.4543], ["Si", 0.5, 0.1667, 0.4543], ["Si", 0.6667, 0.5, 0.4543], ["Si", 0.8333, 0.8333, 0.4543], ["Si", 0.6667, 1.0, 0.4543], ["Si", 0.8333, 0.3333, 0.4543], ["Si", 0.0, 0.6667, 0.4543], ["Si", 0.0, 0.1667, 0.4543], ["C", 0.1667, 0.6667, 0.4415], ["C", 0.3333, 0.0, 0.4415], ["C", 0.1667, 0.1667, 0.4415], ["C", 0.3333, 0.5, 0.4415], ["C", 0.5, 0.8333, 0.4415], ["C", 0.5, 0.3333, 0.4415], ["C", 0.6667, 0.6667, 0.4415], ["C", 0.8333, 0.0, 0.4415], ["C", 0.6667, 0.1667, 0.4415], ["C", 0.8333, 0.5, 0.4415], ["C", 0.0, 0.8333, 0.4415], ["C", 0.0, 0.3333, 0.4415], ["Si", 0.1667, 0.6667, 0.4032], ["Si", 0.3333, 0.0, 0.4032], ["Si", 0.1667, 0.1667, 0.4032], ["Si", 0.3333, 0.5, 0.4032], ["Si", 0.5, 0.8333, 0.4032], ["Si", 0.5, 0.3333, 0.4032], ["Si", 0.6667, 0.6667, 0.4032], ["Si", 0.8333, 0.0, 0.4032], ["Si", 0.6667, 0.1667, 0.4032], ["Si", 0.8333, 0.5, 0.4032], ["Si", 0.0, 0.8333, 0.4032], ["Si", 0.0, 0.3333, 0.4032], ["C", 1.0, 0.5, 0.3905], ["C", 0.1667, 0.8333, 0.3905], ["C", 0.0, 0.0, 0.3905], ["C", 0.1667, 0.3333, 0.3905], ["C", 0.3333, 0.6667, 0.3905], ["C", 0.3333, 0.1667, 0.3905], ["C", 0.5, 0.5, 0.3905], ["C", 0.6667, 0.8333, 0.3905], ["C", 0.5, 1.0, 0.3905], ["C", 0.6667, 0.3333, 0.3905], ["C", 0.8333, 0.6667, 0.3905], ["C", 0.8333, 0.1667, 0.3905], ["Si", 1.0, 0.5, 0.3521], ["Si", 0.1667, 0.8333, 0.3521], ["Si", 0.0, 0.0, 0.3521], ["Si", 0.1667, 0.3333, 0.3521], ["Si", 0.3333, 0.6667, 0.3521], ["Si", 0.3333, 0.1667, 0.3521], ["Si", 0.5, 0.5, 0.3521], ["Si", 0.6667, 0.8333, 0.3521], ["Si", 0.5, 1.0, 0.3521], ["Si", 0.6667, 0.3333, 0.3521], ["Si", 0.8333, 0.6667, 0.3521], ["Si", 0.8333, 0.1667, 0.3521], ["C", 0.1667, 0.6667, 0.3392], ["C", 0.3333, 0.0, 0.3392], ["C", 0.1667, 0.1667, 0.3392], ["C", 0.3333, 0.5, 0.3392], ["C", 0.5, 0.8333, 0.3392], ["C", 0.5, 0.3333, 0.3392], ["C", 0.6667, 0.6667, 0.3392], ["C", 0.8333, 0.0, 0.3392], ["C", 0.6667, 0.1667, 0.3392], ["C", 0.8333, 0.5, 0.3392], ["C", 0.0, 0.8333, 0.3392], ["C", 0.0, 0.3333, 0.3392], ["H", 0.1667, 0.6667, 0.3175], ["H", 0.3333, 0.0, 0.3175], ["H", 0.1667, 0.1667, 0.3175], ["H", 0.3333, 0.5, 0.3175], ["H", 0.5, 0.8333, 0.3175], ["H", 0.5, 0.3333, 0.3175], ["H", 0.6667, 0.6667, 0.3175], ["H", 0.8333, 0.0, 0.3175], ["H", 0.6667, 0.1667, 0.3175], ["H", 0.8333, 0.5, 0.3175], ["H", 0.0, 0.8333, 0.3175], ["H", 0.0, 0.3333, 0.3175], ["Si", 0.0002, 0.4999, 0.9998], ["Si", 0.1656, 0.8343, 0.0096], ["Si", 0.0039, 0.0051, 0.9985], ["Si", 0.1673, 0.3391, 0.0002], ["Si", 0.3375, 0.6705, 0.0012], ["Si", 0.3347, 0.1745, 0.0014], ["Si", 0.5036, 0.5042, 0.0009], ["Si", 0.6727, 0.835, 0.9977], ["Si", 0.4986, 0.9995, 0.9966], ["Si", 0.6647, 0.3344, 0.0006], ["Si", 0.8392, 0.6693, 0.9966], ["Si", 0.834, 0.1692, 0.9976], ["C", 0.1675, 0.667, 0.0135], ["C", 0.3341, 0.0039, 0.0122], ["C", 0.168, 0.1723, 0.0125], ["C", 0.3357, 0.5033, 0.0131], ["C", 0.503, 0.837, 0.0117], ["C", 0.5007, 0.3363, 0.0142], ["C", 0.6721, 0.6683, 0.0119], ["C", 0.8366, 0.0034, 0.0116], ["C", 0.6643, 0.1659, 0.0114], ["C", 0.835, 0.5012, 0.0115], ["C", 0.9993, 0.8358, 0.0131], ["C", 0.0005, 0.3356, 0.0128], ["Si", 0.1665, 0.6655, 0.0523], ["Si", 0.3349, 0.0018, 0.0518], ["Si", 0.1663, 0.1682, 0.0511], ["Si", 0.3342, 0.5005, 0.0514], ["Si", 0.5017, 0.8346, 0.0504], ["Si", 0.5003, 0.3343, 0.0518], ["Si", 0.668, 0.6671, 0.0504], ["Si", 0.8338, 0.0009, 0.0501], ["Si", 0.6665, 0.1658, 0.0502], ["Si", 0.8331, 0.4999, 0.0506], ["Si", 0.9981, 0.8336, 0.0518], ["Si", 0.9992, 0.3329, 0.051], ["C", 0.1667, 0.5, 0.0638], ["C", 0.3333, 0.8333, 0.0638], ["C", 0.1667, 1.0, 0.0638], ["C", 0.3333, 0.3333, 0.0638], ["C", 0.5, 0.6667, 0.0638], ["C", 0.5, 0.1667, 0.0638], ["C", 0.6667, 0.5, 0.0638], ["C", 0.8333, 0.8333, 0.0638], ["C", 0.6667, 1.0, 0.0638], ["C", 0.8333, 0.3333, 0.0638], ["C", 0.0, 0.6667, 0.0638], ["C", 0.0, 0.1667, 0.0638], ["Si", 0.1667, 0.5, 0.1023], ["Si", 0.3333, 0.8333, 0.1023], ["Si", 0.1667, 1.0, 0.1023], ["Si", 0.3333, 0.3333, 0.1023], ["Si", 0.5, 0.6667, 0.1023], ["Si", 0.5, 0.1667, 0.1023], ["Si", 0.6667, 0.5, 0.1023], ["Si", 0.8333, 0.8333, 0.1023], ["Si", 0.6667, 1.0, 0.1023], ["Si", 0.8333, 0.3333, 0.1023], ["Si", 0.0, 0.6667, 0.1023], ["Si", 0.0, 0.1667, 0.1023], ["C", 0.1667, 0.6667, 0.1151], ["C", 0.3333, 0.0, 0.1151], ["C", 0.1667, 0.1667, 0.1151], ["C", 0.3333, 0.5, 0.1151], ["C", 0.5, 0.8333, 0.1151], ["C", 0.5, 0.3333, 0.1151], ["C", 0.6667, 0.6667, 0.1151], ["C", 0.8333, 0.0, 0.1151], ["C", 0.6667, 0.1667, 0.1151], ["C", 0.8333, 0.5, 0.1151], ["C", 0.0, 0.8333, 0.1151], ["C", 0.0, 0.3333, 0.1151], ["Si", 0.1667, 0.6667, 0.1534], ["Si", 0.3333, 0.0, 0.1534], ["Si", 0.1667, 0.1667, 0.1534], ["Si", 0.3333, 0.5, 0.1534], ["Si", 0.5, 0.8333, 0.1534], ["Si", 0.5, 0.3333, 0.1534], ["Si", 0.6667, 0.6667, 0.1534], ["Si", 0.8333, 0.0, 0.1534], ["Si", 0.6667, 0.1667, 0.1534], ["Si", 0.8333, 0.5, 0.1534], ["Si", 0.0, 0.8333, 0.1534], ["Si", 0.0, 0.3333, 0.1534], ["C", 1.0, 0.5, 0.1661], ["C", 0.1667, 0.8333, 0.1661], ["C", 0.0, 0.0, 0.1661], ["C", 0.1667, 0.3333, 0.1661], ["C", 0.3333, 0.6667, 0.1661], ["C", 0.3333, 0.1667, 0.1661], ["C", 0.5, 0.5, 0.1661], ["C", 0.6667, 0.8333, 0.1661], ["C", 0.5, 1.0, 0.1661], ["C", 0.6667, 0.3333, 0.1661], ["C", 0.8333, 0.6667, 0.1661], ["C", 0.8333, 0.1667, 0.1661], ["Si", 1.0, 0.5, 0.2046], ["Si", 0.1667, 0.8333, 0.2046], ["Si", 0.0, 0.0, 0.2046], ["Si", 0.1667, 0.3333, 0.2046], ["Si", 0.3333, 0.6667, 0.2046], ["Si", 0.3333, 0.1667, 0.2046], ["Si", 0.5, 0.5, 0.2046], ["Si", 0.6667, 0.8333, 0.2046], ["Si", 0.5, 1.0, 0.2046], ["Si", 0.6667, 0.3333, 0.2046], ["Si", 0.8333, 0.6667, 0.2046], ["Si", 0.8333, 0.1667, 0.2046], ["C", 0.1667, 0.6667, 0.2174], ["C", 0.3333, 0.0, 0.2174], ["C", 0.1667, 0.1667, 0.2174], ["C", 0.3333, 0.5, 0.2174], ["C", 0.5, 0.8333, 0.2174], ["C", 0.5, 0.3333, 0.2174], ["C", 0.6667, 0.6667, 0.2174], ["C", 0.8333, 0.0, 0.2174], ["C", 0.6667, 0.1667, 0.2174], ["C", 0.8333, 0.5, 0.2174], ["C", 0.0, 0.8333, 0.2174], ["C", 0.0, 0.3333, 0.2174], ["H", 0.1667, 0.6667, 0.2391], ["H", 0.3333, 0.0, 0.2391], ["H", 0.1667, 0.1667, 0.2391], ["H", 0.3333, 0.5, 0.2391], ["H", 0.5, 0.8333, 0.2391], ["H", 0.5, 0.3333, 0.2391], ["H", 0.6667, 0.6667, 0.2391], ["H", 0.8333, 0.0, 0.2391], ["H", 0.6667, 0.1667, 0.2391], ["H", 0.8333, 0.5, 0.2391], ["H", 0.0, 0.8333, 0.2391], ["H", 0.0, 0.3333, 0.2391], ["O", 0.1903, 0.5276, 0.9221], ["Ba", 0.9835, 0.3594, 0.6323], ["O", 0.1144, 0.5116, 0.8279], ["O", 0.0046, 0.0342, 0.8561], ["Ba", 0.4774, 0.349, 0.7479], ["O", 0.4977, 0.3332, 0.9229], ["O", 0.9493, 0.7605, 0.8654], ["O", 0.2308, 0.8833, 0.7028], ["O", 0.486, 0.9883, 0.5892], ["O", 0.6739, 0.826, 0.9658], ["O", 0.4939, 0.5201, 0.5899], ["O", 0.253, 0.352, 0.7658], ["O", 0.3403, 0.8456, 0.7482], ["Si", 0.8021, 0.4323, 0.7742], ["Ba", 0.285, 0.6761, 0.6753], ["Si", 0.0694, 0.9301, 0.8711], ["O", 0.3477, 0.3043, 0.6738], ["O", 0.4948, 0.4825, 0.9673], ["Ba", 0.9837, 0.1374, 0.9258], ["O", 0.4468, 0.1079, 0.728], ["O", 0.1631, 0.9832, 0.6578], ["Ba", 0.4015, 0.4132, 0.8824], ["O", 0.3509, 0.668, 0.5891], ["O", 0.0137, 0.989, 0.592], ["Ba", 0.6936, 0.1095, 0.7613], ["O", 0.9597, 0.2234, 0.8286], ["Si", 0.6109, 0.8378, 0.7966], ["O", 0.8701, 0.6815, 0.9648], ["O", 0.8598, 0.6011, 0.7795], ["O", 0.0306, 0.5125, 0.9666], ["O", 0.6338, 0.165, 0.8671], ["Ba", 0.4552, 0.1385, 0.6754], ["O", 0.8038, 0.4262, 0.8923], ["Si", 0.4506, 0.7814, 0.74], ["Ba", 0.8626, 0.8211, 0.6346], ["O", 0.5844, 0.7162, 0.8193], ["O", 0.0456, 0.4008, 0.6874], ["Si", 0.4898, 0.6623, 0.603], ["Si", 0.7142, 0.3389, 0.8654], ["Ba", 0.3271, 0.5109, 0.8052], ["O", 0.6381, 0.3392, 0.9675], ["O", 0.2304, 0.2656, 0.8326], ["O", 0.4076, 0.9149, 0.6497], ["Ba", 0.2376, 0.8574, 0.6146], ["Ba", 0.4428, 0.1149, 0.8287], ["O", 0.1704, 0.3643, 0.9666], ["Ba", 0.793, 0.1337, 0.6933], ["Ba", 0.8312, 0.7783, 0.7423], ["O", 0.9423, 0.1508, 0.7373], ["Ba", 0.1102, 0.1521, 0.697], ["O", 0.5926, 0.9004, 0.724], ["O", 0.2276, 0.9783, 0.8595], ["O", 0.1008, 0.3029, 0.8766], ["O", 0.1638, 0.3456, 0.5909], ["Ba", 0.0946, 0.4356, 0.7395], ["O", 0.9077, 0.3722, 0.7904], ["O", 0.3132, 0.6528, 0.968], ["Ba", 0.523, 0.5601, 0.6813], ["O", 0.9607, 0.8331, 0.6946], ["Si", 0.9581, 0.3762, 0.8219], ["O", 0.3508, 0.1924, 0.9677], ["O", 0.0648, 0.9526, 0.9041], ["Si", 0.1727, 0.51, 0.9539], ["Si", 0.0828, 0.2119, 0.8495], ["O", 0.6019, 0.388, 0.8541], ["O", 0.7213, 0.2618, 0.6538], ["O", 0.0706, 0.7067, 0.6626], ["Si", 0.1023, 0.8505, 0.6795], ["O", 0.1786, 0.9849, 0.7492], ["Ba", 0.5176, 0.7905, 0.9281], ["O", 0.5717, 0.9573, 0.8082], ["O", 0.8157, 0.3878, 0.7432], ["O", 0.6396, 0.3279, 0.7864], ["O", 0.0314, 0.0095, 0.9665], ["O", 0.8393, 0.1839, 0.9653], ["Ba", 0.7814, 0.6581, 0.9134], ["O", 0.6381, 0.8051, 0.5898], ["Ba", 0.0625, 0.1065, 0.7798], ["Si", 0.4932, 0.339, 0.9547], ["O", 0.4729, 0.9912, 0.9642], ["O", 0.6602, 0.5518, 0.7205], ["O", 0.7743, 0.9125, 0.7848], ["O", 0.7154, 0.5607, 0.6521], ["O", 0.9993, 0.522, 0.5914], ["Ba", 0.7706, 0.6289, 0.8266], ["O", 0.8205, 0.6594, 0.5905], ["O", 0.3524, 0.1682, 0.5913], ["O", 0.8215, 0.1841, 0.5911], ["O", 0.8456, 0.3963, 0.8415], ["Ba", 0.1997, 0.202, 0.627], ["O", 0.4976, 0.7469, 0.7704], ["O", 0.7337, 0.0112, 0.9075], ["O", 0.4933, 0.6782, 0.6347], ["Ba", 0.7044, 0.9487, 0.86], ["Ba", 0.1814, 0.9189, 0.9446], ["Ba", 0.6517, 0.0062, 0.6277], ["O", 0.3598, 0.6356, 0.7228], ["Ba", 0.6691, 0.4074, 0.6153], ["O", 0.9185, 0.0892, 0.6548], ["Si", 0.2962, 0.9585, 0.7338], ["Ba", 0.6747, 0.1924, 0.9262], ["O", 0.5774, 0.6676, 0.8901], ["Ba", 0.0763, 0.5595, 0.8781], ["Ba", 0.8408, 0.506, 0.6907]]}, "structure_after_r2scan": {"lattice_angstrom": [[9.228, 5.328, 0.0], [-9.228, 5.328, 0.0], [0.0, 0.0, 49.233]], "sites_fractional": [["Si", 0.9981, 0.4975, 0.5598], ["Si", 0.1639, 0.8324, 0.5487], ["Si", 0.0021, 0.999, 0.5596], ["Si", 0.1632, 0.3328, 0.5589], ["Si", 0.3365, 0.6651, 0.5559], ["Si", 0.3329, 0.1656, 0.5588], ["Si", 0.498, 0.5022, 0.5558], ["Si", 0.6648, 0.8303, 0.5563], ["Si", 0.4958, 0.9947, 0.5574], ["Si", 0.6661, 0.3308, 0.5491], ["Si", 0.8289, 0.6635, 0.5582], ["Si", 0.8333, 0.169, 0.5591], ["C", 0.1669, 0.6646, 0.5449], ["C", 0.3321, 0.0001, 0.5436], ["C", 0.1668, 0.1662, 0.5453], ["C", 0.3308, 0.4976, 0.5434], ["C", 0.5, 0.8324, 0.5432], ["C", 0.4986, 0.3339, 0.5444], ["C", 0.6661, 0.6656, 0.5433], ["C", 0.8335, 0.9996, 0.5459], ["C", 0.6633, 0.1623, 0.5439], ["C", 0.8338, 0.4994, 0.5442], ["C", 0.9957, 0.8301, 0.544], ["C", 0.9982, 0.3337, 0.5447], ["Si", 0.1669, 0.6651, 0.5052], ["Si", 0.3331, 0.0005, 0.505], ["Si", 0.1661, 0.1665, 0.5068], ["Si", 0.3328, 0.4995, 0.5056], ["Si", 0.5003, 0.833, 0.5055], ["Si", 0.4987, 0.3338, 0.5051], ["Si", 0.6665, 0.6667, 0.5056], ["Si", 0.8342, 0.0007, 0.5068], ["Si", 0.6668, 0.1652, 0.5052], ["Si", 0.8339, 0.4999, 0.5053], ["Si", 0.9983, 0.8334, 0.5052], ["Si", 0.9995, 0.3329, 0.5066], ["C", 0.1667, 0.5, 0.4928], ["C", 0.3333, 0.8333, 0.4928], ["C", 0.1667, 1.0, 0.4928], ["C", 0.3333, 0.3333, 0.4928], ["C", 0.5, 0.6667, 0.4928], ["C", 0.5, 0.1667, 0.4928], ["C", 0.6667, 0.5, 0.4928], ["C", 0.8333, 0.8333, 0.4928], ["C", 0.6667, 1.0, 0.4928], ["C", 0.8333, 0.3333, 0.4928], ["C", 0.0, 0.6667, 0.4928], ["C", 0.0, 0.1667, 0.4928], ["Si", 0.1667, 0.5, 0.4543], ["Si", 0.3333, 0.8333, 0.4543], ["Si", 0.1667, 1.0, 0.4543], ["Si", 0.3333, 0.3333, 0.4543], ["Si", 0.5, 0.6667, 0.4543], ["Si", 0.5, 0.1667, 0.4543], ["Si", 0.6667, 0.5, 0.4543], ["Si", 0.8333, 0.8333, 0.4543], ["Si", 0.6667, 1.0, 0.4543], ["Si", 0.8333, 0.3333, 0.4543], ["Si", 0.0, 0.6667, 0.4543], ["Si", 0.0, 0.1667, 0.4543], ["C", 0.1667, 0.6667, 0.4415], ["C", 0.3333, 0.0, 0.4415], ["C", 0.1667, 0.1667, 0.4415], ["C", 0.3333, 0.5, 0.4415], ["C", 0.5, 0.8333, 0.4415], ["C", 0.5, 0.3333, 0.4415], ["C", 0.6667, 0.6667, 0.4415], ["C", 0.8333, 0.0, 0.4415], ["C", 0.6667, 0.1667, 0.4415], ["C", 0.8333, 0.5, 0.4415], ["C", 0.0, 0.8333, 0.4415], ["C", 0.0, 0.3333, 0.4415], ["Si", 0.1667, 0.6667, 0.4032], ["Si", 0.3333, 0.0, 0.4032], ["Si", 0.1667, 0.1667, 0.4032], ["Si", 0.3333, 0.5, 0.4032], ["Si", 0.5, 0.8333, 0.4032], ["Si", 0.5, 0.3333, 0.4032], ["Si", 0.6667, 0.6667, 0.4032], ["Si", 0.8333, 0.0, 0.4032], ["Si", 0.6667, 0.1667, 0.4032], ["Si", 0.8333, 0.5, 0.4032], ["Si", 0.0, 0.8333, 0.4032], ["Si", 0.0, 0.3333, 0.4032], ["C", 1.0, 0.5, 0.3905], ["C", 0.1667, 0.8333, 0.3905], ["C", 0.0, 0.0, 0.3905], ["C", 0.1667, 0.3333, 0.3905], ["C", 0.3333, 0.6667, 0.3905], ["C", 0.3333, 0.1667, 0.3905], ["C", 0.5, 0.5, 0.3905], ["C", 0.6667, 0.8333, 0.3905], ["C", 0.5, 1.0, 0.3905], ["C", 0.6667, 0.3333, 0.3905], ["C", 0.8333, 0.6667, 0.3905], ["C", 0.8333, 0.1667, 0.3905], ["Si", 1.0, 0.5, 0.3521], ["Si", 0.1667, 0.8333, 0.3521], ["Si", 0.0, 0.0, 0.3521], ["Si", 0.1667, 0.3333, 0.3521], ["Si", 0.3333, 0.6667, 0.3521], ["Si", 0.3333, 0.1667, 0.3521], ["Si", 0.5, 0.5, 0.3521], ["Si", 0.6667, 0.8333, 0.3521], ["Si", 0.5, 1.0, 0.3521], ["Si", 0.6667, 0.3333, 0.3521], ["Si", 0.8333, 0.6667, 0.3521], ["Si", 0.8333, 0.1667, 0.3521], ["C", 0.1667, 0.6667, 0.3392], ["C", 0.3333, 0.0, 0.3392], ["C", 0.1667, 0.1667, 0.3392], ["C", 0.3333, 0.5, 0.3392], ["C", 0.5, 0.8333, 0.3392], ["C", 0.5, 0.3333, 0.3392], ["C", 0.6667, 0.6667, 0.3392], ["C", 0.8333, 0.0, 0.3392], ["C", 0.6667, 0.1667, 0.3392], ["C", 0.8333, 0.5, 0.3392], ["C", 0.0, 0.8333, 0.3392], ["C", 0.0, 0.3333, 0.3392], ["H", 0.1667, 0.6667, 0.3175], ["H", 0.3333, 0.0, 0.3175], ["H", 0.1667, 0.1667, 0.3175], ["H", 0.3333, 0.5, 0.3175], ["H", 0.5, 0.8333, 0.3175], ["H", 0.5, 0.3333, 0.3175], ["H", 0.6667, 0.6667, 0.3175], ["H", 0.8333, 0.0, 0.3175], ["H", 0.6667, 0.1667, 0.3175], ["H", 0.8333, 0.5, 0.3175], ["H", 0.0, 0.8333, 0.3175], ["H", 0.0, 0.3333, 0.3175], ["Si", 0.9988, 0.4981, 0.0], ["Si", 0.1658, 0.8335, 0.0096], ["Si", 0.0032, 0.0037, 0.9988], ["Si", 0.1662, 0.3373, 0.0001], ["Si", 0.3363, 0.6683, 0.0011], ["Si", 0.3336, 0.1722, 0.0011], ["Si", 0.5025, 0.502, 0.0008], ["Si", 0.6709, 0.833, 0.9978], ["Si", 0.497, 0.9962, 0.9968], ["Si", 0.664, 0.3327, 0.0005], ["Si", 0.8389, 0.6679, 0.997], ["Si", 0.8333, 0.1673, 0.9973], ["C", 0.1667, 0.666, 0.0136], ["C", 0.3338, 0.0028, 0.0124], ["C", 0.1676, 0.1713, 0.0125], ["C", 0.3351, 0.5016, 0.013], ["C", 0.5018, 0.8345, 0.0118], ["C", 0.5001, 0.3346, 0.0141], ["C", 0.671, 0.6667, 0.0118], ["C", 0.8354, 0.0016, 0.0116], ["C", 0.6639, 0.1646, 0.0112], ["C", 0.8337, 0.4994, 0.0117], ["C", 0.9993, 0.8346, 0.0132], ["C", 0.9996, 0.3339, 0.0128], ["Si", 0.1664, 0.6654, 0.0523], ["Si", 0.3348, 0.0017, 0.0518], ["Si", 0.1663, 0.1682, 0.0509], ["Si", 0.3342, 0.5003, 0.0512], ["Si", 0.5015, 0.834, 0.0503], ["Si", 0.5, 0.3339, 0.0516], ["Si", 0.6678, 0.6665, 0.0503], ["Si", 0.8337, 0.0007, 0.05], ["Si", 0.6664, 0.1655, 0.05], ["Si", 0.8327, 0.4992, 0.0505], ["Si", 0.9981, 0.8333, 0.0518], ["Si", 0.9989, 0.3324, 0.0508], ["C", 0.1667, 0.5, 0.0638], ["C", 0.3333, 0.8333, 0.0638], ["C", 0.1667, 1.0, 0.0638], ["C", 0.3333, 0.3333, 0.0638], ["C", 0.5, 0.6667, 0.0638], ["C", 0.5, 0.1667, 0.0638], ["C", 0.6667, 0.5, 0.0638], ["C", 0.8333, 0.8333, 0.0638], ["C", 0.6667, 1.0, 0.0638], ["C", 0.8333, 0.3333, 0.0638], ["C", 0.0, 0.6667, 0.0638], ["C", 0.0, 0.1667, 0.0638], ["Si", 0.1667, 0.5, 0.1023], ["Si", 0.3333, 0.8333, 0.1023], ["Si", 0.1667, 1.0, 0.1023], ["Si", 0.3333, 0.3333, 0.1023], ["Si", 0.5, 0.6667, 0.1023], ["Si", 0.5, 0.1667, 0.1023], ["Si", 0.6667, 0.5, 0.1023], ["Si", 0.8333, 0.8333, 0.1023], ["Si", 0.6667, 1.0, 0.1023], ["Si", 0.8333, 0.3333, 0.1023], ["Si", 0.0, 0.6667, 0.1023], ["Si", 0.0, 0.1667, 0.1023], ["C", 0.1667, 0.6667, 0.1151], ["C", 0.3333, 0.0, 0.1151], ["C", 0.1667, 0.1667, 0.1151], ["C", 0.3333, 0.5, 0.1151], ["C", 0.5, 0.8333, 0.1151], ["C", 0.5, 0.3333, 0.1151], ["C", 0.6667, 0.6667, 0.1151], ["C", 0.8333, 0.0, 0.1151], ["C", 0.6667, 0.1667, 0.1151], ["C", 0.8333, 0.5, 0.1151], ["C", 0.0, 0.8333, 0.1151], ["C", 0.0, 0.3333, 0.1151], ["Si", 0.1667, 0.6667, 0.1534], ["Si", 0.3333, 0.0, 0.1534], ["Si", 0.1667, 0.1667, 0.1534], ["Si", 0.3333, 0.5, 0.1534], ["Si", 0.5, 0.8333, 0.1534], ["Si", 0.5, 0.3333, 0.1534], ["Si", 0.6667, 0.6667, 0.1534], ["Si", 0.8333, 0.0, 0.1534], ["Si", 0.6667, 0.1667, 0.1534], ["Si", 0.8333, 0.5, 0.1534], ["Si", 0.0, 0.8333, 0.1534], ["Si", 0.0, 0.3333, 0.1534], ["C", 1.0, 0.5, 0.1661], ["C", 0.1667, 0.8333, 0.1661], ["C", 0.0, 0.0, 0.1661], ["C", 0.1667, 0.3333, 0.1661], ["C", 0.3333, 0.6667, 0.1661], ["C", 0.3333, 0.1667, 0.1661], ["C", 0.5, 0.5, 0.1661], ["C", 0.6667, 0.8333, 0.1661], ["C", 0.5, 1.0, 0.1661], ["C", 0.6667, 0.3333, 0.1661], ["C", 0.8333, 0.6667, 0.1661], ["C", 0.8333, 0.1667, 0.1661], ["Si", 1.0, 0.5, 0.2046], ["Si", 0.1667, 0.8333, 0.2046], ["Si", 0.0, 0.0, 0.2046], ["Si", 0.1667, 0.3333, 0.2046], ["Si", 0.3333, 0.6667, 0.2046], ["Si", 0.3333, 0.1667, 0.2046], ["Si", 0.5, 0.5, 0.2046], ["Si", 0.6667, 0.8333, 0.2046], ["Si", 0.5, 1.0, 0.2046], ["Si", 0.6667, 0.3333, 0.2046], ["Si", 0.8333, 0.6667, 0.2046], ["Si", 0.8333, 0.1667, 0.2046], ["C", 0.1667, 0.6667, 0.2174], ["C", 0.3333, 0.0, 0.2174], ["C", 0.1667, 0.1667, 0.2174], ["C", 0.3333, 0.5, 0.2174], ["C", 0.5, 0.8333, 0.2174], ["C", 0.5, 0.3333, 0.2174], ["C", 0.6667, 0.6667, 0.2174], ["C", 0.8333, 0.0, 0.2174], ["C", 0.6667, 0.1667, 0.2174], ["C", 0.8333, 0.5, 0.2174], ["C", 0.0, 0.8333, 0.2174], ["C", 0.0, 0.3333, 0.2174], ["H", 0.1667, 0.6667, 0.2391], ["H", 0.3333, 0.0, 0.2391], ["H", 0.1667, 0.1667, 0.2391], ["H", 0.3333, 0.5, 0.2391], ["H", 0.5, 0.8333, 0.2391], ["H", 0.5, 0.3333, 0.2391], ["H", 0.6667, 0.6667, 0.2391], ["H", 0.8333, 0.0, 0.2391], ["H", 0.6667, 0.1667, 0.2391], ["H", 0.8333, 0.5, 0.2391], ["H", 0.0, 0.8333, 0.2391], ["H", 0.0, 0.3333, 0.2391], ["O", 0.1824, 0.5251, 0.9219], ["Ba", 0.976, 0.3397, 0.6331], ["O", 0.1128, 0.4774, 0.8279], ["O", 0.0001, 0.9923, 0.8552], ["Ba", 0.4697, 0.2983, 0.747], ["O", 0.4999, 0.3336, 0.9227], ["O", 0.9452, 0.7207, 0.8662], ["O", 0.2343, 0.863, 0.7015], ["O", 0.4814, 0.9837, 0.5894], ["O", 0.6706, 0.8225, 0.9659], ["O", 0.4952, 0.5157, 0.5896], ["O", 0.2471, 0.3103, 0.7646], ["O", 0.3595, 0.8255, 0.7457], ["Si", 0.7959, 0.3911, 0.7735], ["Ba", 0.2792, 0.6514, 0.6755], ["Si", 0.0607, 0.8914, 0.8723], ["O", 0.3341, 0.2864, 0.6714], ["O", 0.4943, 0.479, 0.9672], ["Ba", 0.979, 0.1208, 0.9255], ["O", 0.4804, 0.0788, 0.7216], ["O", 0.1512, 0.9584, 0.6573], ["Ba", 0.4068, 0.3994, 0.8797], ["O", 0.3531, 0.6641, 0.5895], ["O", 0.0098, 0.9825, 0.5917], ["Ba", 0.6934, 0.0674, 0.7634], ["O", 0.962, 0.1886, 0.8284], ["Si", 0.6047, 0.793, 0.7979], ["O", 0.8743, 0.6808, 0.9652], ["O", 0.8502, 0.56, 0.7778], ["O", 0.0282, 0.5102, 0.9668], ["O", 0.6213, 0.1357, 0.8671], ["Ba", 0.4459, 0.1247, 0.6713], ["O", 0.7987, 0.3968, 0.8917], ["Si", 0.4555, 0.7431, 0.7396], ["Ba", 0.858, 0.8083, 0.6349], ["O", 0.5704, 0.6674, 0.8201], ["O", 0.0369, 0.3765, 0.6877], ["Si", 0.4919, 0.6567, 0.603], ["Si", 0.7102, 0.3096, 0.8647], ["Ba", 0.3193, 0.4659, 0.8043], ["O", 0.638, 0.3369, 0.9672], ["O", 0.2277, 0.2156, 0.8306], ["O", 0.3977, 0.8902, 0.649], ["Ba", 0.2287, 0.832, 0.6142], ["Ba", 0.4303, 0.0836, 0.8299], ["O", 0.1678, 0.3613, 0.9663], ["Ba", 0.7738, 0.1123, 0.6956], ["Ba", 0.8, 0.7414, 0.7406], ["O", 0.9338, 0.1123, 0.7375], ["Ba", 0.0955, 0.1262, 0.6955], ["O", 0.607, 0.8495, 0.7247], ["O", 0.2222, 0.9355, 0.8633], ["O", 0.1116, 0.2631, 0.8758], ["O", 0.1627, 0.3407, 0.5911], ["Ba", 0.089, 0.3991, 0.7398], ["O", 0.9048, 0.3359, 0.7905], ["O", 0.3091, 0.648, 0.9679], ["Ba", 0.517, 0.5378, 0.6813], ["O", 0.9599, 0.8056, 0.6958], ["Si", 0.957, 0.3402, 0.8219], ["O", 0.3504, 0.1889, 0.9674], ["O", 0.0428, 0.9139, 0.9049], ["Si", 0.1681, 0.5056, 0.9536], ["Si", 0.0839, 0.1705, 0.8485], ["O", 0.6036, 0.3648, 0.8527], ["O", 0.7159, 0.2463, 0.6531], ["O", 0.0679, 0.6831, 0.6623], ["Si", 0.0995, 0.8268, 0.6793], ["O", 0.232, 0.995, 0.7482], ["Ba", 0.5126, 0.7728, 0.9279], ["O", 0.5706, 0.9158, 0.8093], ["O", 0.8106, 0.3438, 0.7427], ["O", 0.6341, 0.2835, 0.7857], ["O", 0.0311, 0.0054, 0.9669], ["O", 0.8384, 0.1791, 0.9651], ["Ba", 0.774, 0.6276, 0.9136], ["O", 0.6383, 0.8009, 0.5897], ["Ba", 0.0652, 0.0653, 0.778], ["Si", 0.4921, 0.3353, 0.9545], ["O", 0.4674, 0.9824, 0.9646], ["O", 0.646, 0.5081, 0.7192], ["O", 0.77, 0.8624, 0.7869], ["O", 0.7119, 0.5431, 0.6515], ["O", 0.999, 0.516, 0.5919], ["Ba", 0.775, 0.6039, 0.8247], ["O", 0.8215, 0.6555, 0.5903], ["O", 0.3567, 0.1694, 0.5908], ["O", 0.8184, 0.1764, 0.5911], ["O", 0.8438, 0.3585, 0.8417], ["Ba", 0.1932, 0.1853, 0.6254], ["O", 0.4936, 0.7077, 0.7708], ["O", 0.7288, 0.9952, 0.9079], ["O", 0.4988, 0.6699, 0.6347], ["Ba", 0.7012, 0.9199, 0.8606], ["Ba", 0.1573, 0.8885, 0.946], ["Ba", 0.6475, 0.9944, 0.6278], ["O", 0.3549, 0.5991, 0.7227], ["Ba", 0.6729, 0.3995, 0.614], ["O", 0.8989, 0.0636, 0.6559], ["Si", 0.324, 0.9425, 0.7305], ["Ba", 0.6619, 0.1709, 0.9267], ["O", 0.5817, 0.6554, 0.8903], ["Ba", 0.0703, 0.549, 0.876], ["Ba", 0.8362, 0.4811, 0.6906]]}, "definitions": "The barrier for holes is the channel's valence edge less the insulator's, and that for electrons is the insulator's conduction edge less the channel's. By our own rule, the glass's valence edge passes over one filled level for every 20 anions, which in oxides usually puts it 0.2 to 0.7 eV under the highest, and with nitrogen can put it further. Its conduction edge passes over up to as many empty levels that are spread over fewer than ten atoms.", "run_times": ["r²SCAN and HSE06 on the channel's crystal (8 atoms): 8 s on 16 vCPUs (Intel Xeon).", "melt, quench and vibrations of the glass with PET-MAD, 6 runs (99 atoms): 3,023 to 3,166 s each on 4 vCPUs (AMD EPYC).", "r²SCAN relaxation of the glass in the DFT code, 6 runs (99 atoms): 298 to 809 s each on 16 vCPUs (AMD EPYC, Intel Xeon).", "levels of the glass in the DFT code, once with HSE06 and twice with dielectric-dependent PBE0, 6 runs (99 atoms): 233 to 550 s each on 16 vCPUs (AMD EPYC, Intel Xeon).", "melt and quench of the insulator on the channel with PET-MAD, 10 runs (272 atoms): 1,048 to 2,804 s each on 16 vCPUs (AMD EPYC, Intel Xeon).", "r²SCAN relaxation of the stack in the DFT code, 10 runs (368 atoms): 197 to 683 s each on 16 vCPUs (AMD EPYC, Intel Xeon)."]}